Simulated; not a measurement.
{"formula": "LaRu2", "space_group": "Fd-3m", "property": "surface energy and work function", "of": {"face": "(1 1 0)", "termination": "half a plane of Ru, with LaRu at 1.34 Å beneath it as cut"}, "method": {"name": "r²SCAN on a slab", "program": "dft"}, "notes": ["Those differ slightly, which adds to the error of any difference between the runs, and can by itself fail a check.", "The cut leaves half of one plane on each side, and a face that ends in a whole plane can have very different values.", "The cut breaks 33.1 La–Ru (3.15 to 3.23 Å), 14.2 Ru–Ru (2.69 to 2.75 Å) and 4.7 La–La (3.30 Å) bonds per nm², for the two new faces together.", "The slab is bare and stoichiometric. A learned potential (PET-OMat) chose its cut and starting positions, from which r²SCAN relaxed it.", "The remaining notes are on the crystal's structure and ground state.", "A real form can lie above another if it is made at high pressure or temperature. DFT can also misrank two forms, as r²SCAN puts rutile above anatase, and hcp Co above bcc."], "caution": "Some of these results are doubtful; see the notes after them.", "values": {"surface_energy_J_per_m2": null, "work_function_eV": null}, "structure": {"origin_choice": 2, "cell": {"a": 7.69}, "sites": [["La", "8a", 0.125, 0.125, 0.125], ["Ru", "16d", 0.5, 0.5, 0.5]], "relaxed_in": "r²SCAN", "starting_structure": "a measured one from the Crystallography Open Database", "slab": {"atoms": 48, "thickness_A": 10.7, "surface_cell": {"a": 9.6, "b": 9.31, "gamma": 108.9}}}, "ground_state": {"method": "r²SCAN", "program": "dft", "energy_above_hull_meV_per_atom": 62, "magnetic_order": "antiferromagnetic", "kind_of_order_is_decided_in_this_method": false}, "notes_on_the_results": {"notes": ["The slab, or the cell that it's set against, may not have kept the crystal's state of spins and orbitals. So its figures are unreliable, and none is given as a value.", "The remaining notes are on the crystal's structure and ground state.", "Another structure of this formula, one built by analogy with a form of LaOs₂, in space group P6_3/mmc, lies 25 meV per atom below the crystal.", "The magnetic order is undecided, since the lowest states are too close to rank with confidence. DFT often gives a metal weak moments that the real one lacks, so this one's may not be real.", "In its magnetic order, a distortion strains the crystal by up to 2.2%, which is averaged out in the structure that is given.", "The ground state leaves out spin–orbit coupling, which is strong on Ru, and can change or remove the moments, and with them the order and any gap."], "on_the_method": {"known_error": "None applies, since it gives no value."}}, "run_times": {"this_property": ["The learned potential PET-OMat, first guess at the structure, which DFT may not use (12 atoms): 11 s on 4 vCPUs (AMD EPYC).", "The learned potential PET-OMat, screening and relaxations of candidate slabs, 3 runs (at most 96 atoms): from 70 s (1 face) to 3.9 min (7 faces) on 16 vCPUs, summing to 6.6 min.", "r²SCAN relaxation in a fixed cell (24 atoms, 49 k-points, spin-polarised, cell with vacuum, 6 steps): 2.4 min on 16 vCPUs (AMD EPYC).", "r²SCAN relaxation in a fixed cell (72 atoms, 16 k-points, spin-polarised, cell with vacuum, 9 steps): 15 min on 32 vCPUs (AMD EPYC).", "r²SCAN single point, 2 runs (spin-polarised, cell with vacuum): 5.4 min (24 atoms, 121 k-points) and 25 min (36 atoms, 55 k-points) on 16 vCPUs (AMD EPYC).", "r²SCAN single point, 3 runs (spin-polarised): from 80 s (12 atoms, 968 k-points) to 5.0 min (24 atoms, 510 k-points) on 16 vCPUs (AMD EPYC), summing to 8.8 min.", "r²SCAN relaxation in a fixed cell, 2 runs (48 atoms, spin-polarised, cell with vacuum): 9.8 min (16 k-points, 8 steps) and 12 min (28 k-points, 9 steps) on 16 vCPUs (AMD EPYC).", "r²SCAN single point, 5 runs (spin-polarised): from 2.9 min (12 atoms, 900 k-points) to 9.3 min (48 atoms, 36 k-points, cell with vacuum) on 16 vCPUs (AMD EPYC), summing to 31 min.", "r²SCAN single point (72 atoms, 30 k-points, spin-polarised, cell with vacuum): 8.2 min on 32 vCPUs (AMD EPYC).", "r²SCAN relaxation in a fixed cell, 3 runs (36 atoms, 28 k-points, spin-polarised, cell with vacuum): from 53 min (10 steps) to 3.5 h (11 steps) on 16 vCPUs (AMD EPYC), summing to 7.2 h.", "Together these used 156 vCPU-hours.", "These runs were for 6 cuts of its faces together."]}}